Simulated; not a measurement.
{"formula": "Ho5PdSb2", "space_group": "Pnma", "property": "electric field gradients and quadrupole couplings", "method": {"name": "r²SCAN+rVV10", "program": "our DFT code", "known_error": "In our tests on 74 crystals, none a known magnet or with a U, 83 quadrupole couplings lay typically 10% from the measured ones, but small ones can be far off, and in four salts with nearly degenerate d orbitals Fe's Mössbauer splittings were mostly 1.6 to 3 times too large."}, "notes": ["The gradients are for atoms at rest. Vzz is the tensor's principal value of largest size. A coupling is the size of eQVzz/h, for the isotope's tabulated quadrupole moment Q (Stone, IAEA, INDC(NDS)-0833, 2021). A site's number counts its element's sites in the structure's order.", "Spin–orbit coupling is left out, which can move the gradients at and beside Sb. In our tests it moved some heavy elements' by next to nothing, and Bi's in Bi₂Se₃ by over half.", "The gradient at Pd is what is left of large parts that cancel. In our repeats of gradients over 0.3 × 10²¹ V/m² that passed our other checks, our DFT code's and VASP's sizes differed by over a quarter at 3 of 36 sites of Pd and 12 of 55 of Pt.", "The gradients are those of the magnetic state, whose order, uneven filling of the orbitals or slight distortion can give a site a gradient or an asymmetry that the structure's symmetry forbids. Where it makes a site's atoms differ, the largest is given. An NQR line leaves out the hyperfine field of that order, which would split it.", "In our tests on five metals of lanthanides with 4f in the core, each relaxed in both codes, our DFT code's and VASP's gradients at atoms other than the lanthanide and Pt differed by up to a quarter, and small ones and their asymmetries by more.", "Any hyperfine field from the 4f moments of Ho is left out.", "The remaining notes are on the crystal's structure and ground state.", "Ho is calculated as trivalent, with its 4f electrons held in the core, so their moment and levels are left out. Its PAW file is pslibrary's, regenerated with an added f projector that was set by agreement with VASP.", "The ground state's values with spin–orbit coupling are our DFT code's without it, plus the changes that VASP finds in r²SCAN, since our DFT code can't add it with our PAW files that hold 4f electrons in the core."], "caution": "Some of these results are doubtful; see the notes after them.", "values": {"sites": {"Ho1": {"Vzz_1e21_V_per_m2": null}, "Ho2": {"Vzz_1e21_V_per_m2": null}, "Ho3": {"Vzz_1e21_V_per_m2": null}, "Ho4": {"Vzz_1e21_V_per_m2": null}, "Pd": {"Vzz_1e21_V_per_m2": 9.12, "asymmetry": 0.16, "isotope": "105Pd", "quadrupole_coupling_size_MHz": 145, "highest_NQR_line_MHz": 43.4}, "Sb": {"Vzz_1e21_V_per_m2": -5.59, "asymmetry": 0.8, "Vzz_axis": "at 42° to its shortest bond (to Ho)", "isotope": "121Sb", "quadrupole_coupling_size_MHz": 73.3, "highest_NQR_line_MHz": 20.0}}}, "structure": {"cell": {"a": 12.052, "b": 8.787, "c": 7.898}, "sites": [["Ho", "4c", 0.0005, 0.25, 0.0402], ["Ho", "4c", 0.2129, 0.25, 0.3335], ["Ho", "4c", 0.3013, 0.25, 0.8618], ["Ho", "8d", 0.0689, 0.0453, 0.6826], ["Pd", "4c", 0.4851, 0.25, 0.0816], ["Sb", "8d", 0.1735, 0.5072, 0.0642]], "relaxed_in": "r²SCAN+rVV10", "starting_structure": "a calculated one from the Materials Project"}, "ground_state": {"method": "r²SCAN+rVV10", "program": "our DFT code", "energy_above_hull_meV_per_atom": 0, "magnetic_order_without_4f_moments": "ferromagnetic", "kind_of_order_is_decided_in_this_method": false}, "notes_on_the_results": {"notes": ["In 10²¹ V/m², Vzz comes out as +4.81 (asymmetry 0.03) at Ho1, −8.91 (asymmetry 0.35) at Ho2, −9.53 (asymmetry 0.50) at Ho3 and −12.1 (asymmetry 0.80) at Ho4. That isn't given as a value, since the 4f electrons are frozen as a round shell, which leaves out their own gradient.", "By Löwdin's projections, Sb's p orbital along the axis of Vzz holds 1.30 electrons, and the two across it 1.29 each on average. These counts move charge from anions to cations, so they compare only between sites with like neighbours, and to about 0.03 electron. In our tests an imbalance of under 0.2 electron followed the gradient poorly.", "At Pd, a coarser mesh of k-points may change the gradient by up to a quarter, or by 0.04 × 10²¹ V/m² where it is small.", "Where the asymmetry is near 1, Vzz's sign and axis say little.", "The remaining notes are on the crystal's structure and ground state.", "The magnetic order is undecided, since a rougher run with opposed spins, which are slight within the atomic spheres, ended near or below parallel spins and wasn't followed up. DFT often gives a metal weak moments, outside its 4f shells, that the real one lacks, so this one's may not be real. In the real crystal, ordered 4f spins can induce such weak moments, and set their order."]}, "run_times": {"this_property": ["Our DFT code, r²SCAN+rVV10 single point with electric field gradients, 2 runs (32 atoms, spin-polarised): 3.0 min (72 k-points) and 4.2 min (120 k-points) on 16 vCPUs (Intel Xeon).", "Our DFT code, r²SCAN+rVV10 single point (32 atoms, 120 k-points, spin-polarised): 6.0 min on 16 vCPUs (Intel Xeon).", "Together these used 3.5 vCPU-hours."]}}